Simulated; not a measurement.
{"formula": "MgCdSe2", "space_group": "P3m1", "property": "effective masses", "method": {"name": "r²SCAN+rVV10 without spin–orbit coupling or phonons, as the bare bands' conductivity masses, averaged over each edge's carriers at 300 K", "program": "The DFT code and BoltzTraP2 26.3.1", "known_error": "In our tests against HSE06 with spin–orbit coupling, r²SCAN's mean masses were 8% off for the electrons of 12 semiconductors and 13% off for the holes of nine, which were mostly too light."}, "notes": ["A carrier's mass is the harmonic mean over directions.", "The distance to the next band is the least at one k-point, among the states within 0.1 eV of the edge.", "Spin–orbit coupling splits a degenerate valence top, and can make the holes' density-of-states mass lighter.", "The remaining notes are on the crystal's structure and ground state.", "The gap in r²SCAN+rVV10 is typically 20 to 30% too narrow, by our tests."], "structure": {"cell": {"a": 4.262, "c": 6.922}, "sites": [["Mg", "1a", 0, 0, 0], ["Cd", "1b", "1/3", "2/3", 0.4932], ["Se", "1a", 0, 0, 0.6285], ["Se", "1b", "1/3", "2/3", 0.1111]], "relaxed_in": "r²SCAN+rVV10", "starting_structure": "a calculated one from the Open Quantum Materials Database"}, "values": {"electron_mass_mₑ": 0.17, "electron_masses_by_direction_mₑ": {"in the ab plane": 0.16, "along c": 0.17}, "electron_density_of_states_mass_mₑ": 0.16, "effective_density_of_conduction_states_at_300_K_per_cm3": 1.6e+18, "conduction_bottom_at": "Γ", "distance_to_the_next_conduction_band_eV": 1.68, "hole_mass_mₑ": 1.1, "hole_masses_by_direction_mₑ": {"in the ab plane": 0.83, "along c": 3.4}, "hole_density_of_states_mass_mₑ": 2.0, "effective_density_of_valence_states_at_300_K_per_cm3": 7.2e+19, "valence_top_at": "Γ", "distance_to_the_next_valence_band_eV": 0.0}, "ground_state": {"method": "r²SCAN+rVV10", "program": "dft", "energy_above_hull_meV_per_atom": 13, "magnetic_order": "none"}, "notes_on_the_results": {"notes": ["Two bands meet at the valence top."]}, "run_times": {"this_property": ["r²SCAN+rVV10 single point with band energies, 6 runs (4 atoms, 108 k-points): from 6 s (bands at 64 k-points) to 15 s (bands at 320 k-points) on 4 vCPUs (AMD EPYC), summing to 62 s.", "BoltzTraP2, band interpolation and Boltzmann transport (4 atoms, 4 bands, 281 irreducible k-points): 21 s on 4 vCPUs (Intel Xeon).", "Together these used 5.5 vCPU-minutes."]}}